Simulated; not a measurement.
{"step": "NiCp(NO)* → Ni(Cp)* + NO*", "covered_by": "CH3*, 6 in the cell, or 5.7 a nm²", "abbreviations": {"Cp": "cyclopentadienyl, C5H5"}, "face": "δ-Ni₂Si(100)", "about": "Part of a network of reactions for the thermal atomic layer deposition of Ni2Si on itself. The slab was cut from the crystal at rev-vdW-DF2's lattice (a = 5.016, b = 3.715, c = 7.040 Å), and is 6.9 Å thick, with its lowest 44% of atoms held and Ni outermost. In rev-vdW-DF2 it had the lowest surface energy, by only 1 to 3%, of 57 endings of 9 low-index faces that aren't polar, each in its smallest cell, at chemical potentials midway between those of the film's equilibria with its two neighbouring solids. In rev-vdW-DF2's tests of this slab with Cl, CO and an adatom, a finer k-mesh than the energies' moved an energy of adsorption by up to 0.007 eV (0.5%), a wider cell (where the site was the same) by 0.009 eV (0.7%), and more held layers by 0.07 eV (5.0%), where the percentages are of those energies' mean size. The film is taken to be this form of the crystal, though it may grow in another, or be amorphous.", "method": "Plane-wave PAW DFT in our DFT code. rev-vdW-DF2 made the structures and vibrations, from starts that learned potentials proposed, and r²SCAN+rVV10, optB88-vdW and RPBE are single points on those structures. optB88-vdW is close kin to rev-vdW-DF2, so their agreement shows little. RPBE has no dispersion, so it binds large fragments too weakly, to the slab and to each other. A star marks what is adsorbed. Energies are electronic, with no zero-point energy unless they say so. PET-MAD ran with D3 dispersion. The slab is Ni48Si24, with its lowest 32 atoms held, in a cell of 1.05 nm² by 25 Å, with a dipole correction. Its k-mesh is 2×2 shifted for structures and 3×3 for energies, which are extrapolated from a Gaussian smearing of 0.2 eV. Each energy had a search for lower electronic states. rev-vdW-DF2's also tested for a magnet, and the other methods have spin only where it found one. In a bond or a structure the slab's atoms are marked (s) and the layer's (l), and z is from the slab's highest atom under the layer alone. Atoms count as bonded within 1.22 times the sum of their covalent radii plus 0.1 Å, and hollows of different stacking aren't told apart. Wavenumbers are with the slab held still, so by the reduced mass the stretch of a bond to one of its atoms is too low, by up to about half where that atom is much the lighter. The layer is held still too, so the stretch of a heavy atom's bond to one of its light atoms can be several times too low. The layer's copies are spectators, and whatever the equation names is added to them. Every structure has that same count, which stay whole on the slab but are arranged anew, and its energy is taken against the layer alone, as its own search arranged it, which needn't be the lowest way. What is added can squeeze the spectators into the rest of a small cell, which can cost more than on a wide face at this coverage. Only a metal atom that is added, bare or in a complex, may bond to spectators, and not if one of its ligands is their like. Any other bond to one counts as another species, and so as another step. Whether such a layer would form, or last at a process's temperature, isn't tested here. Each reactant and product is at its lowest found, in a cell of its own with the whole layer. But NiCp(NO)* was sought by landing the free molecule, so a lower form may lie behind a barrier. A path may pass through such a form, and the values still count from the given one.", "the_layer_alone_in_rev-vdW-DF2": {"copies_by_their_bonds": {"C to 1 Ni and 1 Si": 2, "C to 2 Ni; H to 1 Ni": 2, "C to 1 Ni and 1 Si; H to 1 Ni": 2}}, "search": "The learned potential PET-MAD began 18 scans and 40 guesses with the bonds half made, tried tops in 64 further arrangements of the spectators, and refined the lowest. DFT tried 2 of its lowest paths, and a lower one may exist. Moves between sites, of the spectators too, are taken to be faster than the step.", "known_errors": ["Against 15 barriers of small molecules on Ru, Rh, Ir and NiAl, derived from measurements (three are those of functionals that match molecular beams, one of them RPBE), the mean absolute error was 0.41 eV (46% of the mean size) in rev-vdW-DF2, 0.50 (55%) in r²SCAN+rVV10, 0.35 (39%) in optB88-vdW and 0.16 (18%) in RPBE. On average rev-vdW-DF2 put the 7 from the gas 0.56 eV (77%) too low, the 5 splittings on the surface 0.29 eV (31%) too low and the 3 recombinations 0.28 eV (22%) too high. In rev-vdW-DF2, 29 differences between them of over 0.2 eV (0.87 on average) were 58% off, and 86% had the right sign. So rev-vdW-DF2 missed our pass mark (0.2 eV and 25%, with differences under 50% off and 85% right in sign). RPBE met it. Trends between faces are barely tested. No measured case had a halogen, a precursor or a large ligand, or was on Mo or a silicide.", "In all 26 whole reactions that were checked against tabulated enthalpies (of metal halides, carbonyls and RuO₄), all four methods put the way from the gaseous precursor to the film too far uphill, by a mean 1.6 to 1.9 eV a molecule (47% to 57% of the mean size). Their spread doesn't show this error, and how it's shared among the steps is unknown.", "That check is of clean faces. Among spectators only two values were checked, water's binding among O on Ru and CO's barrier to burning among O on Rh (with 0.44 of a layer, against the measured 0.5), and the mean absolute error was 0.18 eV (20% of the mean size) in rev-vdW-DF2, 0.33 (37%) in r²SCAN+rVV10, 0.18 (21%) in optB88-vdW and 0.27 (30%) in RPBE. These are too few for a pass.", "A lower arrangement may exist. A fragment that is no step's reactant has seldom had such a start.", "Of 161 random states and tops on covered faces, a search twice as long from another seed found one lower by over 0.1 eV for 29 (18%), by 1.12 eV at most, and only a higher one for 25. It found one for 1 of the 2 that had none.", "In 14 random cases with no spin in the narrower cells, VASP's r²SCAN+rVV10 gave the saddles' heights over their two ends within 0.008 eV of this program's on average (1.0% of their mean size), and 0.04 eV at worst."], "outcome": "The top is a saddle that was converged on DFT's forces, with a negative curvature along its mode. DFT relaxations from its two sides gave the structures before and after it. Those could stop at 0.05 eV/Å, so either may be a shelf and no true minimum. It's the highest point of a path of several stages, not all of which DFT followed.", "top_above_the_reactants_eV": {"covered": {"rev-vdW-DF2": 0.82, "r²SCAN+rVV10": 0.82, "optB88-vdW": 0.78, "RPBE": 0.52, "range": "0.30 eV, 41% of their mean size (0.04 eV without RPBE)"}, "clean": {"rev-vdW-DF2": 0.61, "r²SCAN+rVV10": 0.67, "optB88-vdW": 0.6, "RPBE": 0.44}}, "top_above_the_free_molecule_eV": {"covered": {"rev-vdW-DF2": -0.65, "r²SCAN+rVV10": -0.95, "optB88-vdW": -0.95, "RPBE": 0.95, "range": "1.90 eV, 217% of their mean size (0.30 eV without RPBE)", "signs": "differ, but only by RPBE's"}, "clean": {"rev-vdW-DF2": -2.33, "r²SCAN+rVV10": -2.6, "optB88-vdW": -2.27, "RPBE": -0.9}}, "rise_of_the_top_from_the_clean_face_eV": {"rev-vdW-DF2": 1.68, "r²SCAN+rVV10": 1.65, "optB88-vdW": 1.32, "RPBE": 1.85, "range": "0.53 eV, 33% of their mean size (0.36 eV without RPBE)", "signs": "agree"}, "entrance": "PET-MAD pressed the molecule through the layer onto the slab and lifted it off in several ways, and DFT relaxed only the highest point of the lowest one or two, with the height of its centre held and springs that keep its bonds from stretching far, which can raise it. A point whose layer then moved by over 0.8 Å is passed over, so the easiest way in may be lower. It lay 4.1 Å from the slab, and at -0.16 eV against the free molecule in rev-vdW-DF2. So no clear barrier over the gas was seen, but the potential may hide one further in.", "rates": {"about": "By transition-state theory, at kT/h over the highest in free energy of the top and the two sides, with no tunnelling, diffusion or count of equivalent paths. Where two fragments meet, a constant is per site, and is to be multiplied by both coverages. The adsorbate's atoms vibrate harmonically on a rigid slab, with imaginary modes and those under 50 cm⁻¹ raised to that, which understates the entropy of what is loosely bound. They leave out the layer's own vibrations and the entropy of its arrangements. The products apart have no energy here, so no rise to them is counted.", "°C": [200, 300, 400], "forward": {"rev-vdW-DF2_zero_point_change_to_the_top_eV": -0.03, "rev-vdW-DF2_prefactor_over_the_top_at_300_°C_per_s": "1.7e+13", "log10_rate_constant_per_s": {"rev-vdW-DF2": [4.8, 6.3, 7.4], "r²SCAN+rVV10": [4.8, 6.3, 7.4], "optB88-vdW": [5.2, 6.6, 7.7], "RPBE": [7.9, 8.9, 9.6], "range": [3.1, 2.6, 2.2], "range_without_RPBE": [0.4, 0.3, 0.3]}}, "from_the_gas": {"about": "Of an ideal gas that is trapped at every collision, and then either leaves or takes this step, on 15 sites a nm². It assumes a free way to where the path begins, which may be a ready hole in the layer, so the real chance may be orders of magnitude lower.", "collisions_per_site_and_s_at_10_Pa": [6500.0, 5900.0, 5500.0], "log10_chance_per_collision_if_the_way_in_is_free": {"rev-vdW-DF2": [0.0, 0.0, -0.2], "r²SCAN+rVV10": [0.0, 0.0, 0.0], "optB88-vdW": [0.0, 0.0, 0.0], "RPBE": [-15.0, -13.1, -11.7], "range": [15.0, 13.1, 11.7], "range_without_RPBE": [0.0, 0.0, 0.2]}}}, "in_rev-vdW-DF2": {"apart": {"NiCp(NO)*": "Ni to 2 Ni and 1 Si; C to 1 Ni (×2); N to 1 Ni"}, "along_the_path": {"before": {"eV_against_the_top_on_the_structures_mesh": -0.72, "parting_Ni1–N12_Å": 1.79, "bonded": "Ni to 2 Ni and 1 Si; C to 1 Ni (×2); N to 1 Ni"}, "top": {"eV_against_the_top_on_the_structures_mesh": 0.0, "parting_Ni1–N12_Å": 2.51, "bonded": "Ni to 2 Ni and 1 Si; N to 1 Ni"}, "after": {"eV_against_the_top_on_the_structures_mesh": -0.05, "parting_Ni1–N12_Å": 2.94, "bonded": "Ni to 2 Ni and 1 Si; N to 1 Ni"}}, "at_the_top": {"bonds_to_the_slab_Å": {"Ni1–Si(s)": [2.33], "Ni1–Ni(s)": [2.41, 2.5], "N12–Ni(s)": [1.69]}, "own_bonds_Å": {"Ni1–C2": 2.1, "Ni1–C4": 2.15, "C2–C4": 1.42, "Ni1–C6": 2.21, "C4–C6": 1.43, "Ni1–C8": 2.21, "C6–C8": 1.41, "Ni1–C10": 2.11, "C2–C10": 1.44, "C8–C10": 1.44, "N12–O13": 1.18}, "bader_charge_e": -0.37, "bader_charges_e": {"Ni1": 0.25, "C2": -0.1, "C4": -0.09, "C6": -0.1, "C8": -0.09, "C10": -0.14, "N12": 0.03, "O13": -0.41}, "work_function_eV": {"the_layer_alone": 3.9, "with_it": 4.32}, "wavenumbers_cm-1": "94i 73 75 102 115 122 137 170 213 249 261 300 327 463 551 554 764 769 783 806 810 859 880 978 1000 1035 1040 1107 1240 1313 1327 1394 1421 1668 3111 3131 3147 3176 3186", "to_the_nearest_spectators_Å": ["H9–H(l) 2.10", "H3–H(l) 2.12", "O13–H(l) 2.44"], "structure_Å": "Ni1 0.00 0.00 1.53; C2 0.46 1.37 3.04; H3 1.26 2.11 2.99; C4 0.57 0.08 3.60; H5 1.48 -0.37 4.01; C6 -0.71 -0.55 3.54; H7 -0.94 -1.56 3.88; C8 -1.63 0.37 2.98; H9 -2.69 0.22 2.85; C10 -0.91 1.56 2.62; H11 -1.36 2.49 2.29; N12 1.45 -2.03 1.76; O13 1.37 -2.72 2.71; Si(s) 0.73 0.71 -0.56; Ni(s) 1.35 -1.58 0.13; Ni(s) -1.49 1.18 0.04; H(l) -4.23 -0.49 1.62; H(l) 2.05 3.56 1.66; H(l) -0.19 -4.29 1.68"}}, "notes": ["NiCp(NO)* is bound differently on the clean face (Ni to 3 Ni and 2 Si; C to 1 Ni (×4); N to 1 Ni), so the two faces' values are of unlike states.", "The two faces' tops are bound in unlike ways, so their difference includes a change of path.", "In RPBE the reactant lies above the free molecule at this structure, so barriers and rates from that state mean little there."], "doubts": ["Some of these results are doubtful; see the notes after them."], "notes_on_the_results": {"doubts": ["NiCp(NO)* on the clean face has a ring that lies on the slab, and holds its Ni by only one carbon, so it's well on the way to splitting."]}, "run_times": ["a search for a fragment's layers with the learned potential PET-MAD (128 atoms): 4,449 s on 16 vCPUs (AMD EPYC).", "anneals by molecular dynamics, and relaxations with a learned potential, and not DFT (96 atoms): 133 s on one shared H100.", "relaxations with a learned potential, and not DFT (96 atoms): 2 s on one shared H100.", "rev-vdW-DF2 relaxation of a slab in our DFT code, 5 runs (96 atoms): 64 to 142 s each on 16 vCPUs (AMD EPYC, Intel Xeon).", "rev-vdW-DF2 single point on a slab in our DFT code, with a search for lower electronic states, 4 runs (96 to 109 atoms): 44 to 1,107 s each on 16 vCPUs (AMD EPYC, Intel Xeon).", "a search for a fragment's poses with the learned potential PET-MAD (85 atoms): 647 s on 16 vCPUs (AMD EPYC).", "a search for a step's saddles with the learned potential PET-MAD, 2 runs (85 to 109 atoms): 1,114 to 3,710 s each on 16 vCPUs (AMD EPYC, Intel Xeon).", "a search for a fragment's poses among spectators with the learned potential PET-MAD (109 atoms): 1,551 s on 16 vCPUs (Intel Xeon).", "rev-vdW-DF2 search for a saddle and its ends in our DFT code, with the learned potential PET-MAD choosing the steps (109 atoms): 10,001 s on 16 vCPUs (Intel Xeon).", "r²SCAN+rVV10 single point on a slab in our DFT code, with a search for lower electronic states, 2 runs (96 to 109 atoms): 186 to 370 s each on 16 vCPUs (Intel Xeon).", "optB88-vdW single point on a slab in our DFT code, with a search for lower electronic states, 2 runs (96 to 109 atoms): 45 to 157 s each on 16 vCPUs (AMD EPYC, Intel Xeon).", "RPBE single point on a slab in our DFT code, with a search for lower electronic states, 2 runs (96 to 109 atoms): 63 to 94 s each on 16 vCPUs (Intel Xeon).", "rev-vdW-DF2 force constants of an adsorbate by finite differences in our DFT code, 3 runs (109 atoms): 637 to 1,248 s each on 16 vCPUs (Intel Xeon)."]}